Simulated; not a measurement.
{"formula": "GaP", "space_group": "P6_3mc", "property": "core-level shift in X-ray photoemission", "of": {"line": "Ga 2p", "reference": "gallium, in space group 64"}, "method": {"name": "r²SCAN without spin–orbit coupling, with a core electron taken out of one atom in a supercell of 72 atoms, and the valence electrons relaxed (ΔSCF). Our own script subtracts the reference crystal's result", "program": "VASP 6.6.1, with our DFT code and pydefect 0.10.1 for a charged supercell's images", "known_error": "In our tests on 31 lines of mostly covalent crystals with a gap and no oxygen or halogen, it missed the measured shifts by 0.3 eV on average, usually too high, and by about 0.9 in diamond, AlN and ZnS, while in ionic oxides most shifts were about 1 eV too high."}, "notes": ["The hole leaves the supercell charged. The screening part includes a correction of +0.20 eV for its periodic images, with the electrons' permittivity of 9.1 to 9.4 that our DFT code gives in r²SCAN.", "Counted from the valence band's top, as the known error's measurements of such crystals are too, a shift tells as much of that top as of the atom's charge. Counted from the Fermi level, as most spectra are, the line would lie higher by up to that top's real distance from the conduction band. The top is r²SCAN's, whose error differs between kinds of state, so a small shift between two crystals with unlike tops may be the functional's.", "A positive shift is a higher binding energy than the reference's. The initial-state part is from the level's depth in the ground state, and the screening part is positive where the hole is screened less well than in the reference. Satellites, vibrations and surfaces are left out.", "The level's depth is from the crystal's own cell, and the screening part from two runs of the supercell with the same settings, with the hole and without. There the hole's atom is a species of its own, and the others may have softer PAW files.", "The reference was calculated at its measured structure.", "The remaining notes are on the crystal's structure and ground state.", "The gap in r²SCAN is typically 20 to 30% too narrow, by our tests."], "structure": {"cell": {"a": 3.843, "c": 6.334}, "sites": [["Ga", "2b", "1/3", "2/3", 0], ["P", "2b", "1/3", "2/3", 0.3739]], "relaxed_in": "r²SCAN", "starting_structure": "a calculated one from the Open Quantum Materials Database"}, "values": {"binding_energy_from_the_valence_band_top_eV": 1116.61, "binding_energy_shift_eV": 0.21, "initial_state_part_eV": -0.48, "screening_part_eV": 0.7, "counted_from": "the valence band's top", "reference_counted_from": "the Fermi level"}, "ground_state": {"method": "r²SCAN", "program": "our DFT code", "energy_above_hull_meV_per_atom": 10, "magnetic_order": "none"}, "notes_on_the_results": {"notes": ["The remaining notes are on the crystal's structure and ground state.", "The crystal lies 10 meV per atom above another structure of this formula, a measured one (COD 9008846) in space group F-43m."]}, "run_times": {"this_property": ["Our DFT code, r²SCAN DFPT permittivity and Born charges with their ground state (4 atoms, 320 k-points, 1,568-point k-mesh for the field's response in a reduced basis): 75 s on 4 vCPUs (AMD EPYC).", "pydefect, image-charge correction: 1 s on 4 vCPUs (Intel Xeon).", "Its runs, timed or not, include those on its reference."]}}